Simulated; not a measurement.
{"subject": "Diffusion of W in place of Si, with one Si vacancy, along the coincidence interface of tetragonal MoSi2(110) with Ti-terminated TiN(111)", "series": ["Vacancies, alone or with a guest, diffusing along the coincidence interface of tetragonal MoSi2(110) with Ti-terminated TiN(111), in which the moving element changes", "Diffusion of W in place of Si, with one Si vacancy, along interfaces of MoSi2 (C11b), in which the liner or cap changes"], "method": "Plane-wave PAW r²SCAN, at a cutoff of 510 eV, with no spin–orbit coupling, zero-point energy, tunnelling or entropy. The periodic cell has 135 sites and one defect, 9.0 Å from its images. Its size is fixed, as are the atoms at its second interface, 13.6 Å away through the MoSi2 and 9.6 Å on the other side. The perfect crystal's cell has 81 sites, and meshes that are about as dense. The perfect crystal's lowest form was also relaxed in r²SCAN in a cell of 432 sites. That changes its lowest energy by -0.19 eV in r²SCAN, -0.15 eV in PBEsol and -0.16 eV in RPBE, and the segregation energies count from there. The perfect crystal's barriers are still the smaller cell's. A learned potential proposed the defect's forms and the hops between them, some of several atoms at once, from 4.5 Å into the MoSi2, where heights are negative, to 1.0 Å beyond the interface. The guest wasn't tried on the sites of the TiN or inside that, where it may lie lower. An optimiser of ours then relaxed on r²SCAN's forces the forms that might be lowest, and the forms and saddles of the lowest routes, aiming at 0.03 eV/Å, on 6 k-points and with a Gaussian smearing of 0.25 eV. Those runs had no spin. It passed by those of the host's hops that the potential, corrected by the case's DFT results, put about 0.3 eV or more under their route's top. Hops in which atoms pass from site to site in a ring round the cell, or that take an antisite about half its width from the rest of the defect, were left out. Each relaxed hop was traced from end to end, in steps that move no atom by more than about 1 Å, so a short one may have no points but its ends and its top. No frequencies were calculated. Each energy is a single point on 35 k-points, with a search for lower electronic states, extrapolated from a smearing of 0.15 eV. There the program solves a few k-points and interpolates to the rest, and the search's trials take a coarser mesh. The other methods are such single points on r²SCAN's deciding structures, on 35 k-points, scaled to their own volume of MoSi2: PBEsol (480 eV, lengths × 0.9978) and RPBE (480 eV, lengths × 1.0101). Lengths, charges and moments are r²SCAN's. A route is a chain of hops that carries W on without end, at least partly along the named direction, and its migration barrier is its highest point over that defect's lowest form. A guest and its vacancy or extra atom travel together, within about half the cell's width, so routes on which they part are left out. Of the host's atoms only Si was sent from site to site, so forms and routes with antisites weren't sought, though any that turned up count. They could raise or lower the barrier. Each migration barrier counts from the lowest state in its own cell, so where the interface binds the mover it can have a higher one than the crystal and still carry more.", "known_errors": "In random cases without a gap, a second search, twice as hard and on another potential, changed the easiest direction's value by 0.03 eV on average (2% of the mean value), and by over 0.1 eV in 4 of 32, and the other direction's by 0.02 eV on average (1% of the mean value), and by over 0.1 eV in 3 of 32. In tests, mostly of metals' grain boundaries, a new search in a cell of about twice the area changed the easiest direction's value by 0.15 eV on average (8% of the mean value), and by over 0.1 eV in 7 of 12, and the other direction's by 0.13 eV on average (6% of the mean value), and by over 0.1 eV in 3 of 11. One ordered boundary or interface at 0 K isn't a real one, which is more disordered and has many routes. In MoSi2 and WSi2 a defect's energy can converge slowly with the cell's size. So a weak binding's sign may differ at a lower coverage. ", "lab_check": "This sort missed its lab check, of activation energies along wires' interfaces. Differences between liners or caps were off by 0.39 eV, or 128% of their measured size. Real liners and caps are often amorphous, and ours are crystals.", "clean_interface": {"method": "r²SCAN", "surface_cells_of_wire_and_partner": [4, 9], "angle_between_their_shortest_lattice_vectors_deg": 0.1, "wire_strain_percent": 0, "partner_principal_strains_percent": [0.9, 0.6], "wire_thickness_A": 13.6, "partner_thickness_A": 9.6, "wire_atoms_in_a_full_layer": 12, "wire_atoms_added_at_the_interface": 0, "wires_outer_layers": [{"atoms": 12, "spacing_from_the_partners_first_layer_A": 2.34}], "pairs_across_the_interface": {"Mo-N": {"shortest_A": 3.6}, "Mo-Ti": {"shortest_A": 2.52, "within_3.77_A": {"pairs_per_nm2": 24.0, "mean_A": 3.26}}, "Si-N": {"shortest_A": 3.49}, "Si-Ti": {"shortest_A": 2.47, "within_3.25_A": {"pairs_per_nm2": 19.8, "mean_A": 2.66}}}, "work_of_separation_J_m2": 4.33, "work_of_parting_one_layer_within_the_wire_J_m2": 3.93, "found_by": "learned potentials' searches over translations and the number of the wire's formula units, with the lowest forms relaxed in r²SCAN. The orientation and termination were chosen, and the interface was kept sharp."}, "doubts": ["Some of these results are doubtful; see the notes after them."], "in_the_perfect_crystal": [{"defect": "W in place of Si, with one Si vacancy", "searched": {"PET-MAD": {"starts": 42, "forms": 11, "paths": 16}, "r²SCAN": {"forms": 2, "paths": 2}}, "forms": [{"form": "A", "W": {"neighbours_A": {"Mo": [2.49, 2.54, 2.78, 2.78, 3.22], "Si": [2.61, 2.61, 2.74, 2.74, 2.86, 3.01]}, "next_atom_beyond_those_A": 3.66, "Voronoi_volume_A3": 16.1, "from_the_nearest_Si_site_A": 0.65, "Bader_charge_e": 0.42}, "emptiest_Si_site_before_it_was_emptied": {"neighbours_A": {"Si": [2.58, 2.63, 2.63, 2.63, 2.63, 3.2, 3.2, 3.2, 3.2], "Mo": [2.6, 2.6, 2.6, 2.6, 2.62]}, "next_atom_beyond_those_A": 4.11, "Voronoi_volume_A3": 13.4}, "nearest_atom_to_that_site_now_A": 1.99, "W_to_that_A": 1.99, "over_the_lowest_form_eV": {"r²SCAN": 0.0}}, {"form": "B", "W": {"neighbours_A": {"Mo": [2.58, 2.58, 2.61, 2.68, 2.68], "Si": [2.62, 2.62, 2.65, 2.72, 2.72]}, "next_atom_beyond_those_A": 3.19, "Voronoi_volume_A3": 14.0, "from_the_nearest_Si_site_A": 0.11, "Bader_charge_e": 0.31}, "emptiest_Si_site_before_it_was_emptied": {"neighbours_A": {"Si": [2.58, 2.63, 2.63, 2.63, 2.63, 3.2, 3.2, 3.2, 3.2], "Mo": [2.6, 2.6, 2.6, 2.6, 2.62]}, "next_atom_beyond_those_A": 4.11, "Voronoi_volume_A3": 13.4}, "nearest_atom_to_that_site_now_A": 2.48, "W_to_that_A": 3.1, "over_the_lowest_form_eV": {"r²SCAN": 0.83}}], "main_hops": [{"hop": 1, "between_forms": ["A", "A"], "atoms_that_move_A": [["W", 1.35]], "W_at_the_top": {"neighbours_A": {"Mo": [2.47, 2.47], "Si": [2.61, 2.61, 2.61, 2.61]}, "next_atom_beyond_those_A": 3.17, "Voronoi_volume_A3": 16.7, "Bader_charge_e": 0.44}, "top_over_its_two_ends_eV": {"r²SCAN": [0.62, 0.62]}, "top_over_the_lowest_form_eV": {"r²SCAN": 0.62}}, {"hop": 2, "between_forms": ["A", "B"], "atoms_that_move_A": [["Si", 2.4]], "Si_at_the_top": {"neighbours_A": {"Mo": [2.37, 2.47, 2.72], "Si": [2.39, 2.47, 2.94], "W": [2.65]}, "next_atom_beyond_those_A": 3.11, "Voronoi_volume_A3": 16.2, "Bader_charge_e": -0.04}, "top_over_its_two_ends_eV": {"r²SCAN": [1.11, 0.29]}, "top_over_the_lowest_form_eV": {"r²SCAN": 1.11}}], "lowest_route_in_any_direction": {"hops_in_a_repeat": 10, "repeat_A": 4.53, "highest_hop": 2, "migration_barrier_eV": {"r²SCAN": 1.11, "PBEsol": 1.12, "RPBE": 1.04}}}], "at_the_interface": [{"defect": "W in place of Si, with one Si vacancy", "searched": {"PET-MAD": {"starts": 178, "forms": 147, "paths": 293}, "r²SCAN": {"forms": 23, "paths": 19, "further_tops_looked_at": 12}}, "forms": [{"form": "A", "W": {"height_A": -1.08, "neighbours_A": {"Mo": [2.55, 2.63, 2.7, 2.72], "Si": [2.72, 2.74, 2.75, 2.8, 3.0], "Ti": [2.74, 2.77]}, "next_atom_beyond_those_A": 3.35, "Voronoi_volume_A3": 15.0, "from_the_nearest_Si_site_A": 0.29, "Bader_charge_e": -0.23}, "emptiest_Si_site_before_it_was_emptied": {"height_A": -1.41, "neighbours_A": {"Mo": [2.44, 2.6, 2.64, 2.64], "Si": [2.45, 2.56, 2.56, 2.57, 3.03, 3.03], "Ti": [2.47]}, "next_atom_beyond_those_A": 3.97, "Voronoi_volume_A3": 12.9}, "nearest_atom_to_that_site_now_A": 2.17, "W_to_that_A": 4.47, "over_the_lowest_form_eV": {"r²SCAN": 0.0}}, {"form": "B", "W": {"height_A": -1.06, "neighbours_A": {"Mo": [2.51, 2.62, 2.62, 2.85], "Si": [2.65, 2.74, 2.76, 2.76], "Ti": [2.74, 2.74]}, "next_atom_beyond_those_A": 3.25, "Voronoi_volume_A3": 14.9, "from_the_nearest_Si_site_A": 0.2, "Bader_charge_e": -0.18}, "emptiest_Si_site_before_it_was_emptied": {"height_A": -1.41, "neighbours_A": {"Mo": [2.44, 2.6, 2.64, 2.64], "Si": [2.45, 2.56, 2.56, 2.57, 3.03, 3.03], "Ti": [2.47]}, "next_atom_beyond_those_A": 3.97, "Voronoi_volume_A3": 12.9}, "nearest_atom_to_that_site_now_A": 2.14, "W_to_that_A": 4.54, "over_the_lowest_form_eV": {"r²SCAN": 0.17}}, {"form": "C", "W": {"height_A": -1.06, "neighbours_A": {"Mo": [2.57, 2.59, 2.77, 2.86], "Si": [2.67, 2.7, 2.76, 2.93], "Ti": [2.7, 2.84]}, "next_atom_beyond_those_A": 3.24, "Voronoi_volume_A3": 16.5, "from_the_nearest_Si_site_A": 0.45, "Bader_charge_e": -0.25}, "emptiest_Si_site_before_it_was_emptied": {"height_A": -1.1, "neighbours_A": {"Mo": [2.59, 2.59, 2.65, 2.66], "Si": [2.6, 2.64, 2.7, 2.7], "Ti": [2.69, 2.69]}, "next_atom_beyond_those_A": 3.24, "Voronoi_volume_A3": 14.2}, "nearest_atom_to_that_site_now_A": 2.32, "W_to_that_A": 2.32, "over_the_lowest_form_eV": {"r²SCAN": 1.07}}], "main_hops": [{"hop": 1, "between_forms": ["B", "C"], "atoms_that_move_A": [["W", 2.21], ["Si", 2.13]], "W_at_the_top": {"height_A": -1.23, "neighbours_A": {"Si": [2.52, 2.65, 2.88], "Mo": [2.52, 2.59, 3.04], "Ti": [2.72, 3.08]}, "next_atom_beyond_those_A": 3.17, "Voronoi_volume_A3": 17.6, "Bader_charge_e": -0.16}, "top_over_its_two_ends_eV": {"r²SCAN": [2.04, 1.14]}, "top_over_the_lowest_form_eV": {"r²SCAN": 2.21}}], "lowest_route_along_[-111]": {"hops_in_a_repeat": 20, "repeat_A": {"[-111]": 4.54, "the normal to [-111]": 7.84}, "highest_hop": 1, "migration_barrier_eV": {"r²SCAN": 2.21, "PBEsol": 2.11, "RPBE": 2.03}}, "lowest_route_along_the_normal_to_[-111]": {"hops_in_a_repeat": 20, "repeat_A": {"[-111]": 4.54, "the normal to [-111]": 7.84}, "highest_hop": 1, "migration_barrier_eV": {"r²SCAN": 2.21, "PBEsol": 2.11, "RPBE": 2.03}}}], "result": {"in the perfect crystal": {"migration_barrier_eV": {"r²SCAN": 1.11, "PBEsol": 1.12, "RPBE": 1.04}}, "along [-111]": {"migration_barrier_eV": {"r²SCAN": 2.21, "PBEsol": 2.11, "RPBE": 2.03}}, "along the normal to [-111]": {"migration_barrier_eV": {"r²SCAN": 2.21, "PBEsol": 2.11, "RPBE": 2.03}}, "segregation_energy_eV_negative_if_bound": {"r²SCAN": -1.37, "PBEsol": -1.31, "RPBE": -1.25}, "easiest_top_over_the_lowest_state_in_the_perfect_crystal_eV": {"r²SCAN": 0.84, "PBEsol": 0.8, "RPBE": 0.78}, "easiest_direction_less_the_perfect_crystal_eV": {"r²SCAN": 1.1, "PBEsol": 0.99, "RPBE": 1.0}, "agreement": "The methods agree on the sign. In r²SCAN, PBEsol and RPBE the migration barrier is higher along the interface. They span 0.11 eV, or 10% of the largest.", "with_the_segregation_energy_counted": {"about": "That difference plus the segregation energy is the change in the activation energy of the flux that this defect carries, while it's dilute and in equilibrium with the perfect crystal. A strongly bound one soon fills its sites, and then gains less. Another defect may carry more.", "easiest_direction_less_the_perfect_crystal_eV": {"r²SCAN": -0.27, "PBEsol": -0.32, "RPBE": -0.26}, "agreement": "The methods agree on the sign. In r²SCAN, PBEsol and RPBE that flux has a lower activation energy along the interface. They span 0.06 eV, or 19% of the largest."}, "log10_rates": {"about": "The common logarithm of (kT/h) exp(−E/kT), per second, with that migration barrier as E. The prefactor is assumed, and entropies and correlation are left out, so it may be off by a few powers of ten. It's for a defect that is already there.", "at_100_C": {"easiest direction": {"r²SCAN": -17.0, "PBEsol": -15.6, "RPBE": -14.5, "spread": 2.5}, "perfect crystal": {"r²SCAN": -2.1, "PBEsol": -2.2, "RPBE": -1.2, "spread": 1.0}}, "at_400_C": {"easiest direction": {"r²SCAN": -3.4, "PBEsol": -2.7, "RPBE": -2.1, "spread": 1.3}, "perfect crystal": {"r²SCAN": 4.8, "PBEsol": 4.8, "RPBE": 5.4, "spread": 0.6}}}}, "structures": {"of": "W in place of Si, with one Si vacancy, at the interface, relaxed in r²SCAN", "cell_A": [[9.0347, 0.0, 0.0], [4.4959, 7.8367, 0.0], [1.122, 0.6498, 23.1592]], "interface_at_z_A": 11.58, "symbols": "Mo Mo Mo Mo N N N N N N N N N Ti Ti Ti Ti Ti Ti Ti Ti Ti Si Si Si Si Si Si Si Si Mo Mo Mo Mo Mo Mo Mo Mo Mo Mo Mo Mo Mo Mo Mo Mo Mo Mo Mo Mo Ti Ti Ti Ti Ti Ti Ti Ti Ti N N N N N N N N N Ti Ti Ti Ti Ti Ti Ti Ti Ti N N N N N N N N N Ti Ti Ti Ti Ti Ti Ti Ti Ti Si Si Si Si Si Si Si Si Si Si Si Si Si Si Si Si Si Si Si Si Si Si Si Si Si Si Si Si Si Si Si Si Si Si Si Si Si Si W", "lowest_form_A": [[6.08, 7.78, 22.3], [10.6, 7.78, 22.23], [3.84, 3.87, 22.32], [8.34, 3.87, 22.3], [10.6, 6.02, 18.74], [7.62, 0.83, 18.73], [9.1, 3.43, 18.81], [4.58, 6.04, 18.8], [1.58, 0.82, 18.81], [3.08, 3.43, 18.8], [7.6, 6.05, 18.8], [4.58, 0.82, 18.74], [6.09, 3.43, 18.8], [9.11, 5.2, 19.95], [10.59, 7.78, 19.71], [7.58, 2.53, 19.94], [12.1, 5.19, 19.9], [13.57, 7.78, 19.94], [10.6, 2.55, 20.03], [6.1, 5.18, 20.01], [7.62, 7.78, 19.95], [4.6, 2.54, 19.9], [3.79, 1.31, 22.15], [10.63, 2.57, 22.5], [8.43, 1.29, 22.16], [6.06, 2.59, 22.18], [6.07, 5.16, 22.48], [12.87, 6.44, 22.18], [10.64, 5.1, 22.15], [8.3, 6.46, 22.19], [6.12, 5.19, 1.38], [10.62, 5.18, 1.34], [3.86, 1.25, 1.34], [8.35, 1.25, 1.38], [7.24, 3.22, 3.63], [2.73, 3.22, 3.64], [9.49, 7.14, 3.61], [4.98, 7.14, 3.62], [8.4, 1.27, 5.89], [3.88, 1.26, 5.88], [10.63, 5.19, 5.88], [6.12, 5.19, 5.9], [5.01, 7.15, 8.16], [9.49, 7.14, 8.1], [2.78, 3.24, 8.1], [7.26, 3.23, 8.18], [6.29, 5.18, 10.42], [10.62, 5.25, 10.35], [3.95, 1.2, 10.39], [8.31, 1.16, 10.37], [4.58, 2.56, 12.73], [6.03, 5.18, 12.92], [7.57, 7.75, 12.72], [7.58, 2.58, 12.75], [9.03, 5.16, 12.7], [10.6, 7.74, 12.67], [10.59, 2.54, 12.53], [12.09, 5.15, 12.81], [13.62, 7.76, 12.78], [6.09, 1.68, 13.85], [7.57, 4.29, 13.93], [9.07, 6.9, 13.85], [9.1, 1.7, 13.86], [10.56, 4.27, 13.86], [12.09, 6.91, 13.9], [3.06, 1.68, 13.85], [4.55, 4.27, 13.94], [6.07, 6.92, 13.93], [4.59, 0.8, 15.04], [6.07, 3.4, 15.12], [7.6, 6.04, 15.11], [7.58, 0.81, 15.06], [9.1, 3.42, 15.07], [10.56, 6.05, 15.06], [1.57, 0.82, 15.08], [3.05, 3.41, 15.08], [4.54, 6.04, 15.14], [10.58, 7.78, 16.3], [7.61, 2.56, 16.33], [9.09, 5.15, 16.33], [13.61, 7.8, 16.34], [10.6, 2.55, 16.33], [12.09, 5.14, 16.34], [7.57, 7.79, 16.33], [4.56, 2.55, 16.33], [6.08, 5.17, 16.37], [9.07, 6.9, 17.54], [6.09, 1.7, 17.54], [7.58, 4.3, 17.62], [12.12, 6.91, 17.54], [9.1, 1.68, 17.58], [10.6, 4.3, 17.58], [6.08, 6.91, 17.63], [3.09, 1.69, 17.57], [4.59, 4.3, 17.62], [8.37, 6.49, 1.31], [6.09, 7.79, 1.35], [3.84, 6.49, 1.36], [10.6, 7.78, 1.3], [6.11, 2.57, 1.36], [3.82, 3.86, 1.42], [1.62, 2.58, 1.42], [8.36, 3.87, 1.35], [9.51, 4.54, 3.63], [7.23, 5.83, 3.64], [5.0, 4.54, 3.66], [11.74, 5.83, 3.62], [7.26, 0.61, 3.64], [4.98, 1.9, 3.63], [2.75, 0.61, 3.63], [9.49, 1.91, 3.65], [10.66, 2.58, 5.92], [8.37, 3.87, 5.92], [6.14, 2.58, 5.91], [3.86, 3.87, 5.94], [12.91, 6.49, 5.9], [10.61, 7.79, 5.87], [8.38, 6.49, 5.88], [6.11, 7.8, 5.9], [2.75, 0.64, 8.2], [9.55, 1.93, 8.25], [7.29, 0.63, 8.1], [5.0, 1.92, 8.18], [4.99, 4.54, 8.28], [11.75, 5.84, 8.14], [9.54, 4.5, 8.19], [7.27, 5.83, 8.17], [8.41, 6.52, 10.44], [6.08, 8.08, 10.52], [10.68, 7.77, 10.16], [6.16, 2.56, 10.48], [3.4, 3.61, 10.63], [8.63, 3.64, 10.49], [13.03, 6.29, 10.5]], "top_of_the_easiest_route_A": [[6.08, 7.78, 22.3], [10.6, 7.78, 22.23], [3.84, 3.87, 22.32], [8.34, 3.87, 22.3], [10.6, 6.02, 18.74], [7.62, 0.83, 18.73], [9.1, 3.43, 18.81], [4.58, 6.04, 18.8], [1.58, 0.82, 18.81], [3.08, 3.43, 18.8], [7.6, 6.05, 18.8], [4.58, 0.82, 18.74], [6.09, 3.43, 18.8], [9.11, 5.2, 19.95], [10.59, 7.78, 19.71], [7.58, 2.53, 19.94], [12.1, 5.19, 19.9], [13.57, 7.78, 19.94], [10.6, 2.55, 20.03], [6.1, 5.18, 20.01], [7.62, 7.78, 19.95], [4.6, 2.54, 19.9], [3.79, 1.31, 22.15], [10.63, 2.57, 22.5], [8.43, 1.29, 22.16], [6.06, 2.59, 22.18], [6.07, 5.16, 22.48], [12.87, 6.44, 22.18], [10.64, 5.1, 22.15], [8.3, 6.46, 22.19], [6.1, 5.14, 1.38], [10.6, 5.14, 1.34], [3.84, 1.21, 1.34], [8.34, 1.21, 1.38], [7.22, 3.14, 3.63], [2.7, 3.14, 3.63], [9.46, 7.06, 3.62], [4.94, 7.06, 3.63], [8.35, 1.14, 5.89], [3.82, 1.15, 5.88], [10.59, 5.07, 5.89], [6.08, 5.06, 5.89], [4.95, 6.97, 8.17], [9.42, 6.99, 8.12], [2.69, 3.08, 8.15], [7.23, 3.05, 8.15], [5.85, 4.66, 10.38], [10.51, 5.16, 10.4], [3.99, 1.2, 10.4], [8.36, 1.08, 10.38], [4.65, 2.65, 12.74], [6.14, 5.28, 12.83], [7.62, 7.86, 12.82], [7.6, 2.63, 12.78], [9.09, 5.22, 12.69], [10.63, 7.88, 12.69], [10.65, 2.66, 12.64], [12.16, 5.2, 12.73], [13.65, 7.83, 12.75], [6.12, 1.76, 13.9], [7.61, 4.36, 13.91], [9.12, 6.96, 13.85], [9.14, 1.74, 13.87], [10.61, 4.36, 13.87], [12.13, 6.96, 13.85], [3.1, 1.78, 13.89], [4.61, 4.37, 13.93], [6.12, 6.99, 13.94], [4.63, 0.87, 15.06], [6.1, 3.47, 15.11], [7.62, 6.09, 15.12], [7.61, 0.86, 15.06], [9.12, 3.47, 15.08], [10.61, 6.09, 15.04], [1.59, 0.88, 15.1], [3.09, 3.47, 15.09], [4.58, 6.1, 15.11], [10.61, 7.81, 16.3], [7.62, 2.59, 16.34], [9.11, 5.19, 16.33], [13.63, 7.82, 16.34], [10.62, 2.59, 16.34], [12.12, 5.19, 16.33], [7.59, 7.82, 16.34], [4.58, 2.6, 16.34], [6.1, 5.2, 16.36], [9.08, 6.91, 17.54], [6.1, 1.72, 17.54], [7.59, 4.31, 17.63], [12.12, 6.92, 17.54], [9.11, 1.7, 17.59], [10.61, 4.32, 17.57], [6.08, 6.92, 17.63], [3.09, 1.7, 17.58], [4.6, 4.32, 17.61], [8.35, 6.45, 1.3], [6.08, 7.74, 1.35], [3.82, 6.45, 1.35], [10.59, 7.74, 1.3], [6.1, 2.52, 1.35], [3.81, 3.82, 1.41], [1.6, 2.54, 1.42], [8.34, 3.83, 1.36], [9.48, 4.46, 3.63], [7.2, 5.75, 3.64], [4.97, 4.46, 3.64], [11.71, 5.75, 3.63], [7.22, 0.53, 3.64], [4.95, 1.82, 3.62], [2.72, 0.53, 3.62], [9.46, 1.82, 3.64], [10.61, 2.46, 5.9], [8.33, 3.75, 5.91], [6.1, 2.46, 5.89], [3.8, 3.75, 5.9], [12.86, 6.37, 5.92], [10.56, 7.66, 5.9], [8.34, 6.37, 5.89], [6.06, 7.66, 5.91], [2.71, 0.49, 8.15], [9.45, 1.78, 8.14], [7.25, 0.45, 8.13], [4.98, 1.78, 8.15], [4.92, 4.37, 8.09], [11.7, 5.7, 8.2], [9.47, 4.39, 8.23], [7.21, 5.58, 8.19], [6.14, 9.59, 10.24], [12.97, 6.4, 10.52], [10.59, 7.58, 10.21], [6.25, 2.2, 10.56], [3.39, 3.65, 10.63], [8.38, 3.75, 10.51], [7.06, 6.86, 10.35]]}, "notes_on_the_results": {"doubts": ["For W in place of Si, with one Si vacancy, at the interface: in this narrow cell it can travel through its periodic image, by a closed row of displaced atoms or by leaving a part of itself behind, which is no lone defect's route. Such forms, and the hops whose proposed paths do so, were set aside. "]}, "run_times": ["search for forms and paths on the learned potential PET-MAD, 2 runs (134 atoms): 354 to 1,190 s each on 16 vCPUs (AMD EPYC).", "r²SCAN relaxations of forms, paths and saddles in the DFT code, 16 runs (134 atoms): 19 to 247 s each on one H100.", "force constants on the learned potential PET-MAD, from which DFT's optimiser starts, 9 runs (134 atoms): 42 to 278 s each on 8 vCPUs (AMD EPYC, Intel Xeon).", "search for forms and paths on the learned potential PET-MAD, 16 runs (80 to 134 atoms): 2 to 410 s each on 8 vCPUs (AMD EPYC, Intel Xeon).", "r²SCAN single point, with a search for lower electronic states, in the DFT code, 6 runs (134 to 432 atoms): 38 to 97 s each on one H100.", "PBEsol stresses of the perfect crystal, for its lattice, in the DFT code (3 atoms): 20 s on 16 vCPUs (AMD EPYC).", "PBEsol single point, with a search for lower electronic states, in the DFT code, 4 runs (134 to 432 atoms): 20 to 28 s each on one H100.", "RPBE stresses of the perfect crystal, for its lattice, in the DFT code (3 atoms): 19 s on 16 vCPUs (AMD EPYC).", "RPBE single point, with a search for lower electronic states, in the DFT code, 4 runs (134 to 432 atoms): 23 to 36 s each on one H100.", "r²SCAN single point, with a search for lower electronic states, in the DFT code (135 atoms): 41 s on one H200.", "PBEsol single point, with a search for lower electronic states, in the DFT code (135 atoms): 19 s on one H200.", "RPBE single point, with a search for lower electronic states, in the DFT code (135 atoms): 23 s on one H200.", "r²SCAN relaxations of forms, paths and saddles in the DFT code, 3 runs (80 atoms): 231 to 469 s each on 8 vCPUs (AMD EPYC 9755).", "r²SCAN single point, with a search for lower electronic states, in the DFT code, 7 runs (80 to 81 atoms): 231 to 479 s each on 8 vCPUs (AMD EPYC, AMD EPYC 9755).", "PBEsol single point, with a search for lower electronic states, in the DFT code, 5 runs (80 to 81 atoms): 135 to 225 s each on 8 vCPUs (AMD EPYC, AMD EPYC 9755).", "RPBE single point, with a search for lower electronic states, in the DFT code, 5 runs (80 to 81 atoms): 134 to 186 s each on 8 vCPUs (AMD EPYC, AMD EPYC 9755).", "r²SCAN relaxation (80 atoms): 76 s on 8 vCPUs (AMD EPYC 9755).", "rev-vdW-DF2 stresses of the perfect crystal, for its lattice, in the DFT code (3 atoms): 36 s on 16 vCPUs (Intel Xeon).", "rev-vdW-DF2 single point, with a search for lower electronic states, in the DFT code, 2 runs (80 to 81 atoms): 152 to 227 s each on 8 vCPUs (AMD EPYC 9755, Intel Xeon).", "r²SCAN relaxation (431 atoms): 24 s on one H100.", "rev-vdW-DF2 single point, with a search for lower electronic states, in the DFT code, 2 runs (431 to 432 atoms): 22 to 33 s each on one H100."]}